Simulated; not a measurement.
{"formula": "Mg3Ge6Sb8", "space_group": "P4_332", "property": "core-level binding energy in X-ray photoemission", "of": {"line": "Sb 3d5/2"}, "method": {"name": "HSE06 without the valence electrons' spin–orbit coupling, with a core electron taken out of one atom in a supercell of 68 atoms, and the valence electrons relaxed (ΔSCF)", "program": "dft", "known_error": "In our tests without moments, this calculation in HSE06 put 15 measured lines of elements past Ti too low by 0.4 to 2.8 eV, so only differences between one element's crystals should be set against measurements."}, "notes": ["The hole leaves the supercell charged. The DFT code adds 0.13 eV for its periodic images, with the electrons' permittivity of 12.7 that it gives in r²SCAN.", "Counted from the valence band's top, an energy tells as much of that top as of the atom's charge, and a spectrum that is counted from the Fermi level would lie higher.", "If the valence band's top is mainly of the p states of Sb, spin–orbit coupling would raise it, and the energy with it, by tenths of an eV.", "The sites of Sb are numbered as the structure lists them, and a value without a site is the mean over its atoms.", "The energies are the calculation's own, with no measured line to set their scale. In the supercell, the DFT code's search for a lower state of the electrons was off. Satellites, vibrations and surfaces are left out.", "The remaining notes are on the crystal's structure and ground state.", "Without spin–orbit coupling, a narrow gap in r²SCAN+rVV10 of a compound of Sb, Te, Hg or Tl can be too wide as well as too narrow.", "With spin–orbit coupling a gap in r²SCAN+rVV10 is usually too narrow, so it needn't be nearer the real one than the gap without."], "caution": "The crystal's structure or ground state is in some doubt; see the notes after the results.", "values": {"binding_energy_from_the_valence_band_top_eV": 524.54, "binding_energy_from_the_valence_band_top_by_site_eV": {"Sb1": 524.9, "Sb2": 524.42}, "counted_from": "the valence band's top"}, "structure": {"cell": {"a": 12.631}, "sites": [["Mg", "4a", 0.125, 0.125, 0.125], ["Mg", "8c", 0.4909, 0.4909, 0.4909], ["Ge", "24e", 0.0518, 0.3215, 0.4153], ["Sb", "8c", 0.3581, 0.3581, 0.3581], ["Sb", "24e", 0.1081, 0.1288, 0.3633]], "relaxed_in": "r²SCAN+rVV10", "starting_structure": "a calculated one from the Open Quantum Materials Database"}, "ground_state": {"method": "r²SCAN+rVV10", "program": "dft", "energy_above_hull_meV_per_atom": 56, "magnetic_order": "none"}, "notes_on_the_results": {"notes": ["The same calculation in plain r²SCAN gives a mean of 527.26 eV. Part of that difference is the core's own, and alike in all of the element's crystals.", "The energies include +0.06 eV, by which a finer search of the k-points moves their zero in the ground state's own functional.", "The remaining notes are on the crystal's structure and ground state.", "The ground state's band edges weren't searched for again with spin–orbit coupling, so its gap with that may be too wide."]}, "run_times": {"this_property": ["HSE06 single point (68 atoms, 4 k-points): 98 s on 16 vCPUs (AMD EPYC).", "r²SCAN DFPT permittivity and Born charges with their ground state (68 atoms, 3×3×3 k-mesh, further k-points of its own for the field's response): 3.1 min on 16 vCPUs (AMD EPYC).", "pydefect, image-charge correction: 1 s on 4 vCPUs (AMD EPYC).", "HSE06 ΔSCF core-level binding energy from a ground state and a spin-polarised core-hole run, 2 runs (68 atoms, 4 k-points): 40 min to 1.8 h each on 32 vCPUs (Intel Xeon).", "r²SCAN+rVV10 single point (68 atoms, 4 k-points): 33 s on 4 vCPUs (Intel Xeon).", "r²SCAN single point (68 atoms, 4 k-points): 57 s on 4 vCPUs (Intel Xeon).", "r²SCAN ΔSCF core-level binding energy from a ground state and a spin-polarised core-hole run, 2 runs (68 atoms, 4 k-points): 63 s to 5.0 min each on 16 vCPUs.", "Together these used 83 vCPU-hours."]}}